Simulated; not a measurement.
{"formula": "CrTe2", "space_group": "P-3m1", "property": "sound speeds, the Debye temperature, and rough estimates of the thermal conductivity", "method": {"name": "Christoffel's equation for sound, starting from the crystal as relaxed in PBE+D3", "program": "dft", "run_in": "PBE+D3", "by_quantity": ["Debye temperature, longitudinal speed of sound, transverse speed of sound: PBE+D3, from the elastic constants"], "in_general": "The elastic constants, from strained cells in the ground state's own method, give the speeds and the Debye temperature. Cahill's model gives the conductivity of a glass, and Slack's formula a rough one for the crystal, with no scattering calculated and the anharmonicity guessed from Poisson's ratio. In our test on 51 measured crystals, with r²SCAN's elastic constants, Slack's was typically off by a factor of 2.6, either way. The ground state's own program gives the stresses. Our own scripts fit the elastic constants to them, and apply the published formulas.", "caveats": ["The ground state's runs didn't search the filling of the open d or f shell, so a state of lower energy, perhaps with a gap, may have been missed."]}, "caution": "Some of these results are doubtful; see the notes after them.", "structure": {"cell": {"a": 3.747, "c": 5.941}, "sites": [["Cr", "1a", 0, 0, 0], ["Te", "2d", "1/3", "2/3", 0.2619]], "relaxed_in": "PBE+D3", "starting_structure": "a calculated one from the Materials Project"}, "values": {"longitudinal_sound_speed_of_a_polycrystal_in_km/s": 3.36, "shear_sound_speed_of_a_polycrystal_in_km/s": 1.84, "Debye_mean_of_the_sound_speeds_in_km/s": 2.02, "highest_sound_speed_in_any_direction_in_km/s": 3.77, "lowest_sound_speed_in_any_direction_in_km/s": 1.49, "acoustic_impedance_of_a_polycrystal_in_MRayl": 23.7, "Debye_temperature_from_the_elastic_constants_in_K": 208, "least_lattice_thermal_conductivity_at_300_K_by_Cahill's_model_in_W/(m_K)": 0.45, "lattice_thermal_conductivity_at_300_K_by_Slack's_formula_in_W/(m_K)": null}, "notes_on_the_results": {"notes": ["Sound, from the elastic constants by the DFT code's PBE+D3: in a polycrystal 3.36 km/s lengthwise and 1.84 in shear, from a bulk modulus of 47.5 GPa, a shear modulus of 24.0 GPa and a density of 7.06 g/cm³. Its acoustic impedance is 23.7 MRayl.", "The three waves' speeds in km/s are 3.56, 2.35 and 1.49 along a; 3.07, 1.87 and 1.87 along c. Over all directions they range from 1.49 to 3.77.", "Debye temperature: 208 K, from a mean speed of 2.02 km/s, which is over the single crystal's directions and weights the slowest waves most.", "Cahill's model gives 0.45 W/(m K) at 300 K for the conductivity that its lattice would have as a glass, which is roughly the least that it could have.", "In PBE+D3 it is a metal, whose electrons carry and scatter heat, so Slack's estimate is left out."], "on_the_method": {"caveats": ["D3's coefficients change steeply with this crystal's size, which may have given it a false cell, energy, modulus or magnetic order."]}}, "run_times": {"this_calculation": ["PBE+D3 relaxation in a fixed cell for the elastic constants, 5 runs (3 atoms, 5,200 k-points, spin-polarised): from 61 s (3 steps) to 2.2 min (5 steps) on 16 vCPUs (AMD EPYC), summing to 7.8 min."]}}